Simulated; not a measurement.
{"film": "amorphous Ga–Zn oxide (Ga:Zn = 1:1)", "defect": "one added H", "method": "Plane-wave PAW DFT in VASP 6.6.1, with the potentials In_d, Ga_d_GW, Zn, O and H, at 450 eV, in a periodic amorphous cell of about 72 metal atoms, made self-consistent at the one k-point (¼, ¼, ¼). Each run begins with a rough one in PBEsol, which in a charged cell gives a BRMIX warning, as it starts from neutral atoms. Every run is a single point at a structure that r²SCAN relaxed in our DFT code, in a cell that a learned potential had quenched. A defect's structure is a minimum from a search about one site. It needn't be the lowest there, nor its charge the stable one. The cell has one defect for about 100 O, and a uniform background cancels any charge. Its O are matched to the perfect film's by the least movement, which also names any vacant site, and a distance from the defect is from the nearest of that site and its H. r²SCAN and LAK are meta-GGAs, and HSE06 is a screened hybrid. A quadrupole coupling, as NMR sees it, is C_Q = eQV_zz/h, where V_zz is the largest principal value in size of the electric field gradient at the nucleus, with the atoms at rest and no spin. η is that tensor's asymmetry, from 0 to 1, and near 1 the sign of C_Q means little. Q is 2.85783 for ²H, −25.58 for ¹⁷O, 772 for ¹¹⁵In, 107 for ⁷¹Ga and 122 for ⁶⁷Zn, in mb (Pyykkö, Mol. Phys. 116, 1328, 2018), the last good to 8%. The cores are frozen, so their polarisation is left out. The atoms described are any H, any hydroxyl's O, the nearest metal to any H on metal and, where electrons are trapped, the nearby metal or pair of metals whose spheres gain most s electrons in r²SCAN. Beside an H, those must also match the metals that hold the electrons in our DFT code. If that leaves no O or no metal, the most changed one is added, which is that within 4 Å whose 1s level the defect moves most, up or down. In, Ga and Zn count as bonded to O within 2.65, 2.35 and 2.5 Å, and to H within 2.45, 2.2 and 2.25, and H to O within 1.3.", "film's_making": "The film is modelled by 8 cubic, periodic and stoichiometric cells of 162 atoms, with no surface and no hydrogen of their own. A learned potential cooled each from a melt, at 10 K/ps from 1,900 to 700 K, at no pressure. r²SCAN relaxed the cells to zero pressure, though a cube keeps a shear stress of about 1 GPa, and aged them: it put a vacancy (neutral, and +2) or a proton at each O, or a hydride beside each metal atom, relaxed, undid that and relaxed again, and kept any form that was over 0.04 eV lower with no O–O or metal–metal bond. A wider search can still find lower ones. A sputtered or ALD film isn't made so, and its structure may differ.", "known_errors": "Against PySCF's r²SCAN with all electrons in 11 small molecules, the gradients at In, Ga and Zn were on average 10 to 12% too small with the usual potentials, and 2 to 4% with semicore ones, which free the next s and p shells. With either they were about 4% too small at O, and 3% too large at H. In four cells of amorphous InGaZnO₄, semicore potentials raised In's by 10%, Ga's by 9% and Zn's by 4%. No value here is corrected for that. In five defects' cells with the usual potentials, a cutoff of 600 eV or four k-points moved an element's in r²SCAN by under 1% on average. No larger cell was tried, and no second code has repeated a film.", "lab_check": "Against seven measured couplings of Zn, Ga and O in crystalline oxides and hydroxides, r²SCAN's median miss was 20%, which misses our bar of 15%, LAK's 20% and HSE06's 18%. r²SCAN's were 20 to 26% too small at three Ga, 43% at the one Zn, and up to 17% too large at three O. With semicore potentials, which we tried afterwards, its median miss was 18%. We found none at In or H, or in a film.", "series": "Quadrupole couplings: added H atoms in amorphous Ga–Zn oxide (Ga:Zn = 1:1)", "cell": {"name": "cell 7, site 82", "atoms_with_no_defect": "Ga36 Zn36 O90", "side_Å": 12.69, "film's_density_g/cm³": 5.17}, "charge": "−1", "hydrogen_is": "H on metal", "atoms_within_4_Å_of_the_defect_or_described_below,_by_their_numbers_in_this_cell,_xyz_in_Å": "H 162: 0.00 0.00 0.00; Zn 62: 1.44 -0.62 0.55; Zn 52: -0.77 1.37 -0.63; O 89: 0.55 -0.57 2.46; O 84: 0.20 0.86 -2.54; O 92: 0.38 -2.48 -1.01; O 82: -2.47 0.25 -1.11; O 147: 0.42 2.64 0.54; O 134: 2.90 0.84 0.73; O 72: 2.68 -0.88 -1.33; Ga 29: -1.06 -1.41 2.59; Ga 2: -3.14 0.12 0.59; O 151: -2.54 1.85 1.08; Ga 0: 2.24 2.51 0.36; O 118: -2.60 -0.53 2.22; O 152: 2.25 -2.54 0.73; O 78: -0.88 -2.94 1.63; Zn 46: 1.79 -0.37 -3.00; Ga 15: -1.07 -2.61 -2.14; Ga 34: 0.66 -3.56 0.72; O 148: -1.64 3.20 -1.10; Ga 10: 0.67 0.70 3.74; Ga 33: -1.18 0.49 -3.67; Ga 19: 2.27 -2.77 -1.52; O 122: -1.46 -1.36 -3.41", "about_this_form": ["This form came from a search for H on metal, which usually isn't the lowest at this charge: in r²SCAN a hydroxyl beside a metal–metal bond is often lower."], "nuclei": [{"nucleus": "²H of atom 162", "is": "an H on metal", "neighbours_(and_how_many_O_each_metal_has)": "Zn at 1.66 Å (4 O), Zn at 1.69 Å (4 O); nearest O at 2.58 and 2.69 Å", "C_Q_MHz": {"r²SCAN": 0.081, "LAK": 0.083, "HSE06": 0.084}, "η": {"r²SCAN": 0.15, "LAK": 0.15, "HSE06": 0.16}}, {"nucleus": "¹⁷O of atom 89", "is": "the most changed O within 4 Å", "neighbours_(and_how_many_O_each_metal_has)": "Ga at 1.81 Å (4 O), Ga at 1.82 Å (4 O), Zn at 2.10 Å (4 O)", "from_the_defect_Å": 2.58, "in_the_perfect_film": "Ga at 1.85 Å (4 O), Ga at 1.85 Å (4 O), Zn at 1.98 Å (4 O)", "moved_from_there_Å": 0.29, "in_the_perfect_film_in_r²SCAN": {"C_Q_MHz": 5.68, "η": 0.18}, "C_Q_MHz": {"r²SCAN": 5.65, "LAK": 5.29, "HSE06": 5.84}, "η": {"r²SCAN": 0.19, "LAK": 0.21, "HSE06": 0.2}}, {"nucleus": "⁶⁷Zn of atom 62", "is": "the nearest metal to an H on metal", "neighbours": "O at 2.07, 2.10, 2.10 and 2.27 Å; H at 1.66 Å; nearest metal Ga at 3.04 Å", "from_the_defect_Å": 1.66, "in_the_perfect_film": "O at 1.97, 1.97, 1.98 and 2.20 Å; nearest metal Ga at 3.05 Å", "moved_from_there_Å": 0.39, "in_the_perfect_film_in_r²SCAN": {"C_Q_MHz": 36.1, "η": 0.26}, "C_Q_MHz": {"r²SCAN": -12.5, "LAK": -13.1, "HSE06": -13.3}, "η": {"r²SCAN": 0.4, "LAK": 0.39, "HSE06": 0.38}}], "other_atoms_within_4_Å": {"columns": "the atom (and its neighbours), its distance from the defect in Å, C_Q in MHz in the perfect film in r²SCAN, the same here in r²SCAN, LAK and HSE06, and η here in r²SCAN", "rows": ["Zn 52 (4 O and 1 H, was 5 O) 1.69 -20.6 22.8 23.5 23.5 0.44", "O 84 (GaZn3) 2.69 3.03 3.15 3.07 3.20 0.78", "O 92 (Ga3) 2.71 -4.01 5.16 4.97 5.25 0.79", "O 82 (GaZn2) 2.72 4.43 4.55 4.26 4.65 0.48", "O 147 (GaZn3) 2.73 2.64 -2.00 -1.92 -2.13 0.91", "O 134 (Ga2Zn2, was GaZn2) 3.10 -3.42 -2.86 -2.70 -2.99 0.35", "O 72 (Ga2Zn2) 3.11 2.85 3.49 3.34 3.60 0.78", "Ga 29 (4 O) 3.14 15.8 18.8 18.8 19.7 0.45", "Ga 2 (4 O) 3.20 31.3 33.4 33.5 34.6 0.39", "O 151 (Ga2Zn, was Ga2Zn2) 3.32 3.56 3.51 3.35 3.64 0.56", "Ga 0 (4 O) 3.38 14.5 14.4 14.7 15.1 0.24", "O 118 (Ga2Zn) 3.46 4.50 4.44 4.18 -4.60 0.98", "O 152 (Ga2Zn2) 3.47 -3.34 -3.36 -3.24 -3.47 0.38", "O 78 (Ga2Zn) 3.47 4.27 4.16 3.86 4.33 0.26", "Zn 46 (4 O) 3.51 25.7 23.4 23.8 23.8 0.73", "Ga 15 (4 O) 3.55 13.2 -14.1 -14.1 -14.5 0.90", "Ga 34 (5 O) 3.69 -18.4 -19.2 -19.4 -20.1 0.80", "O 148 (GaZn3) 3.76 -2.56 -2.56 -2.43 -2.66 0.65", "Ga 10 (4 O) 3.87 -8.0 -11.5 -11.3 -12.0 0.36", "Ga 33 (4 O) 3.88 21.8 21.8 21.9 22.6 0.80", "Ga 19 (6 O) 3.89 13.6 15.2 15.4 15.6 0.73", "O 122 (Ga2Zn) 3.96 4.22 -4.25 -4.02 -4.43 0.96"]}, "run_times": ["r²SCAN ground state, with core levels and field gradients, in VASP, 2 runs (162 to 163 atoms): 325 to 645 s each on 16 vCPUs (AMD EPYC).", "LAK ground state, with core levels and field gradients, in VASP (163 atoms): 710 s on 16 vCPUs (AMD EPYC).", "HSE06 ground state, with core levels and field gradients, in VASP (163 atoms): 3,935 s on 16 vCPUs (AMD EPYC)."]}